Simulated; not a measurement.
{"material": "amorphous Y₂Zr₂O₇ on 4H-SiC", "family": "amorphous insulators on GaN and silicon carbide", "design": {"channel": "4H-SiC", "host": "Zr", "guest": "Y", "share": 0.5, "nitrogen": 0}, "what": "band alignment of amorphous Y₂Zr₂O₇ on 4H-SiC(0001)", "method": "The line-up is the mean of 10 stacks in r²SCAN, and the insulator's edges are the median of 6 vibrating cells in dielectric-dependent PBE0. All were quenched with the learned potential PET-MAD. The channel's edges are HSE06's, with spin–orbit coupling. The code is our DFT code, but for the channel's lattice and spin–orbit shift and the permittivity, which are VASP's. The interfaces are abrupt, with no interlayer. A stack has a gap if r²SCAN gives it over 0.3 eV at its one k-point. The others are averaged in, and the barriers are unsound if they are the majority. The optical permittivity is from r²SCAN in VASP.", "check_against_measurements": {"summary": "Barriers for holes were compared with 18 photoemission values from three groups, mostly of simple oxides on GaN. A change of insulator within one group's values was 0.63 eV off, against 1.03 eV for predicting no change, but among the metal oxides alone it was hardly better than predicting no change. Barriers for electrons failed the same check (1.6 eV off, no better than no change), and oxynitrides, the interface's own dipole and the other properties are unchecked.", "properties": {"barrier for holes": {"bar": "missed, with an error in a change of 0.63 eV, where 0.5 was allowed and predicting no change gives 1.03", "least_change_taken_as_resolved": "0.65 eV"}}, "failed": {"barrier for electrons": "an error in a change of 1.63 eV, against a bar of 0.50 and 1.60 for predicting no change"}}, "known_limit": "Against 12 measured cases on GaN and SiC, ten of this method's conduction edges were within about 0.8 eV, as often high as low. MgO's was about 3 eV too low, and that of an oxide of Al and Ti 1.5 eV too high. So a change in the barrier for electrons between insulators was no better than predicting none.", "caveats": ["By our own rule, a cell is partly crystallised if its cations' strongest Bragg peak is over half a perfect crystal's. Glassy ones have 0.15 to 0.4 of it, and some lie between.", "The hybrid's gaps of these glasses can miss those of real films by about 2 eV either way. Silica's is 9.9 eV against a measured 8.9 (Afanas'ev and Stesmans, 2000), and MgO's barriers on GaN are 2.3 eV for holes and 0.1 for electrons, against a measured 1.2 and 2.8 (Supardan and colleagues, 2019)."], "percent_of_stacks_with_a_gap": 100.0, "channel_gap_ev": 3.137, "values": {"electron_barrier_ev": 0.149, "hole_barrier_ev": 2.439, "insulator_gap_ev": 5.725, "density_g_cm3": 5.109, "optical_permittivity": 4.062}, "standard_errors_of_sampling": {"electron_barrier_ev": 0.096, "hole_barrier_ev": 0.062, "insulator_gap_ev": 0.105, "density_g_cm3": 0.079, "optical_permittivity": 0.071}, "partly_crystallised_but_counted_with_the_rest": {"stacks": "2 of 10", "cells_of_the_glass": "0 of 6"}, "definitions": "The barrier for holes is the channel's valence edge less the insulator's, and that for electrons is the insulator's conduction edge less the channel's. By our own rule, the glass's valence edge passes over one filled level for every 20 anions, which in oxides usually puts it 0.2 to 0.7 eV under the highest, and with nitrogen can put it further. Its conduction edge passes over up to as many empty levels that are spread over fewer than ten atoms.", "run_times": ["r²SCAN and HSE06 on the channel's crystal in our DFT code (8 atoms): 8 s on 16 vCPUs (Intel Xeon).", "melt, quench and vibrations of the glass with PET-MAD, 6 runs (99 atoms): 1,968 to 2,516 s each on 4 vCPUs (AMD EPYC).", "r²SCAN relaxation of the glass in our DFT code, 6 runs (99 atoms): 97 to 996 s each on 16 vCPUs (AMD EPYC, Intel Xeon).", "levels of the glass in our DFT code, once with HSE06 and twice with dielectric-dependent PBE0, 6 runs (99 atoms): 216 to 471 s each on 16 vCPUs (AMD EPYC, Intel Xeon).", "melt and quench of the insulator on the channel with PET-MAD, 10 runs (268 atoms): 637 to 2,072 s each on 16 vCPUs (AMD EPYC, Intel Xeon).", "r²SCAN relaxation of the stack in our DFT code, 10 runs (364 atoms): 155 to 815 s each on 16 vCPUs (AMD EPYC, Intel Xeon)."]}